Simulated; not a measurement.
{"molecule": "GaH2(SiMe3)", "what": "The cross section and rate for the ionisation of dihydrido(trimethylsilyl)gallium by electrons, with its polarisability, in the gas", "formula": "C3H11GaSi", "ligands": {"SiMe3": "trimethylsilyl"}, "about": "Each species is calculated as one molecule in vacuum, in its lowest form found. Molecules are chosen to fill series, and some have never been made.", "series": ["The ions of MH2(SiMe3), in the gas", "The ions of Ga(SiMe3)X2, in the gas", "The ions of GaH2X, in the gas"], "method": {"structure": "The lowest form found of the neutral, a singlet, from starts that the learned potential OrbMol-v2 proposed. It was relaxed in ωB97X-D3(BJ), in PySCF.", "cross_section": "The binary-encounter-Bethe (BEB) model of Kim and Rudd (Phys. Rev. A 50, 3954), a formula with no fitted constant, on the binding and kinetic energies of Hartree–Fock orbitals from PySCF 2.15.1. Those are in def2-TZVP. The level with the largest share (98%) of the orbital that ωB97X-D3(BJ)'s ion lacks is moved to ωB97M-V's vertical ionisation energy, as is any that lies above that, and the others keep Hartree–Fock's energies, which are often too deep. The rates depend strongly on those levels, so they're rougher than the peak. It's the total over all the ions that a collision gives, but leaves out excitation followed by autoionisation. Orbitals of like energies are listed together. Atoms beyond Ne have that basis uncontracted, and SBKJC core potentials, after Huo and Kim (Chem. Phys. Lett. 319, 576). Ionisation from those cores is left out.", "on_G₀W₀'s_levels": "The same sum, on ωB97X-D3(BJ)'s orbitals in that basis, with their binding energies from PySCF's G₀W₀ (density-fitted, by analytic continuation), and with no level moved. Each estimates a band of the photoelectron spectrum, without spin–orbit coupling, though beyond about 20 eV a real band often breaks up into satellites. Levels that DFT puts deeper than 40 eV only keep DFT's energies, and are marked so. A level's make-up is Löwdin's, in the free atoms' orbitals.", "dipole_and_polarisability": "ωB97M-V without its VV10 term, in PySCF, with all electrons in x2c-TZVPPall and diffuse functions. The polarisability is the electronic part alone, from the dipole in small static fields."}, "checks_against_measurements": ["On 13 measured peak cross sections of main-group molecules (etchants, CO2 and halides of Si, Ga, Ge and Sn), BEB on Hartree–Fock's levels is off by a mean of 1.54 Å² (20.6%), and it misses the limits that were set beforehand (20% in values, 50% in their differences, and 85% of those with the right sign). Its mean signed error is -9.8%, and its largest is 3.71 Å². Its differences between related molecules are 38% off, and 10 of the 11 that are clearly not zero have the right sign. On those 13, BEB on G₀W₀'s levels is off by 22.7%, and misses the limits too. On 7 more (alcohols, oxides of nitrogen and C2H2), which are too few to judge, the two are off by 12.5% and 20.6%, or 16.1% and 19.5% with a rough value for SiMe4.", "The rates, and the cross sections away from the peak, aren't checked.", "On 240 measured photoelectron bands up to 20 eV, of 50 small closed-shell molecules with no metal (matched in order), G₀W₀ is off by a mean of 0.24 eV (1.6%) and at most 1.0 eV, which passes the limit of 3% that was set beforehand. On 58 measured first bands of closed shells, many with heavy atoms, G₀W₀ is off by a mean of 0.15 eV (1.3%) and at most 0.5 eV, which passes the limit of 3% that was set beforehand. Radicals' aren't checked.", "On 16 measured polarisabilities (of hydrides, halides, three metallocenes and OsO4), ωB97M-V is off by a mean of 0.31 Å³ (3.6%), which passes the limit of 6% that was set beforehand, as do its trends. It had no case like this one, so this counts as unchecked."], "vertical_ionisation_energy_eV": {"ωB97M-V": 8.85, "PBE0-D3(BJ)": 8.67, "r²SCAN-D4": 8.59, "B2GP-PLYP-D3(BJ)": 8.81, "CCSD(T)": 8.94}, "Hartree–Fock_orbitals_[binding_eV,kinetic_eV,electrons]": [[9.4, 22.5, 2, "moved to the ionisation energy"], [11.1, 21.8, 2], [11.8, 27.6, 4], [14.6, 26.1, 4], [14.7, 25.7, 2], [14.9, 20.7, 2], [15.3, 23.9, 4], [15.8, 20.9, 2], [17.5, 18.0, 2], [25.1, 33.0, 4], [26.3, 28.5, 2], [31.5, 351.2, 10], [122.7, 166.8, 6], [178.7, 88.6, 2], [304.9, 435.9, 6]], "BEB_cross_section_Å²": {"10 eV": 0.252, "12 eV": 0.834, "15 eV": 2.4, "20 eV": 6.27, "30 eV": 11.4, "50 eV": 15.4, "70 eV": 16.0, "100 eV": 15.3, "200 eV": 12.0, "500 eV": 7.05, "1000 eV": 4.32}, "its_peak": {"eV": 69, "Å²": 16.0}, "BEB_rate_coefficient_for_Maxwellian_electrons_m³_per_s": {"kT = 2 eV": {"value": 4.8e-16, "with_the_methods'_highest_and_lowest_ionisation_energies": [4.7e-16, 5.4e-16]}, "kT = 3 eV": {"value": 3.6e-15, "with_the_methods'_highest_and_lowest_ionisation_energies": [3.6e-15, 3.9e-15]}, "kT = 5 eV": {"value": 2.3e-14, "with_the_methods'_highest_and_lowest_ionisation_energies": [2.3e-14, 2.4e-14]}, "kT = 10 eV": {"value": 1.2e-13, "with_the_methods'_highest_and_lowest_ionisation_energies": [1.1e-13, 1.2e-13]}}, "on_G₀W₀'s_levels": {"G₀W₀_levels_[binding_eV,kinetic_eV,electrons,make-up]": [[9.0, 23.9, 2, "30% Ga 4p, 28% Si 3p"], [10.6, 24.6, 2, "53% H 1s, 30% Ga 4p"], [11.1, 28.0, 4, "63% C 2p"], [13.8, 26.5, 6, "59% C 2p, 38% H 1s"], [14.2, 22.8, 2, "39% H 1s, 36% C 2p"], [14.4, 24.2, 4, "59% C 2p, 34% H 1s"], [14.8, 20.9, 2, "41% C 2p, 28% H 1s"], [16.1, 18.9, 2, "31% C 2p, 21% Ga 4s"], [22.1, 34.0, 4, "52% C 2s, 37% H 1s"], [23.0, 30.1, 2, "48% C 2s, 32% H 1s"], [25.8, 352.4, 10, "99% Ga 3d"], [104.9, 165.7, 6, "100% Ga 3p", "DFT's"], [155.8, 88.0, 2, "99% Ga 3s", "DFT's"], [279.0, 435.5, 6, "99% C 1s", "DFT's"]], "BEB_cross_section_Å²": {"10 eV": 0.192, "12 eV": 0.988, "15 eV": 2.93, "20 eV": 7.27, "30 eV": 12.9, "50 eV": 17.0, "70 eV": 17.6, "100 eV": 16.8, "200 eV": 13.1, "500 eV": 7.7, "1000 eV": 4.72}, "its_peak": {"eV": 68, "Å²": 17.6}, "BEB_rate_coefficient_for_Maxwellian_electrons_m³_per_s": {"kT = 2 eV": 5.3e-16, "kT = 3 eV": 4.2e-15, "kT = 5 eV": 2.6e-14, "kT = 10 eV": 1.3e-13}, "agreement": "Its first level, at 9.04 eV, is 2% above ωB97M-V's vertical ionisation energy. Its peak is 10% above that on Hartree–Fock's levels, and its rate at kT = 3 eV is 14% above theirs."}, "in_ωB97M-V": {"dipole_moment_D": 1.37, "mean_polarisability_Å³": 15.0}, "atoms_in_ωB97X-D3(BJ)_Å": "Ga 0.000 0.000 0.000; H -1.265 0.277 -0.906; H 0.450 1.217 0.901; C 2.074 -2.393 1.586; Si 1.172 -2.096 -0.037; C -0.017 -3.517 -0.352; C 2.437 -2.047 -1.431; H 2.787 -1.581 1.797; H 1.371 -2.449 2.432; H 2.636 -3.341 1.550; H -0.557 -3.380 -1.302; H 0.529 -4.474 -0.406; H -0.767 -3.603 0.451; H 2.989 -3.000 -1.476; H 1.954 -1.892 -2.410; H 3.172 -1.240 -1.284", "run_times": ["ωB97X-D3(BJ) relaxations of a neutral species, with its vibrations, and its single points in four functionals and with spin–orbit coupling, and its ions at that structure, its Hartree–Fock orbitals and its dipole in small fields, in PySCF (16 atoms): 394 s on 8 vCPUs (AMD EPYC).", "ωB97X-D3(BJ) single points of a neutral and its cation, with the neutral's Hartree–Fock orbitals and G0W0 levels, in PySCF (16 atoms): 145 s on 4 vCPUs (AMD EPYC)."]}